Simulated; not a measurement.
{"formula": "HgP2", "space_group": "Pna2_1", "property": "electronic permittivity and Born charges", "method": {"name": "HSE06 perturbation theory, with the ions held, on the structure from r²SCAN", "program": "dft", "known_error": "In our tests of HSE06 on 19 crystals without moments, the electronic permittivity was typically 2% from the measured one, and at worst 35% too low."}, "notes": ["Those differ slightly, which adds to the error of any difference between the runs, and can by itself fail a check.", "The indices and the reflectance, at normal incidence, hold well below the gap and above the vibrations, and the polarisability is by Clausius and Mossotti's relation. A single permittivity is a mean over directions, and the single index and the reflectance follow from the mean electronic permittivity. The principal indices are listed lowest first, and the birefringence is their spread.", "Tensors have x along a and y in the plane of a and b, and a Born tensor is that of the atom at its site's listed position, with a row for each direction of the field. An element's sites are numbered in the structure's order.", "The structure's stability wasn't tested in HSE06.", "The values leave out spin–orbit coupling.", "The remaining notes are on the crystal's structure and ground state.", "The gap in r²SCAN is typically 20 to 30% too narrow, by our tests."], "caution": "Some of these results are doubtful; see the notes after them.", "structure": {"cell": {"a": 9.863, "b": 5.447, "c": 5.154}, "sites": [["Hg", "4a", 0.1582, 0.1092, 0], ["P", "4a", 0.0082, 0.7289, 0.1547], ["P", "4a", 0.1195, 0.437, 0.3492]], "relaxed_in": "r²SCAN", "starting_structure": "a calculated one from the Open Quantum Materials Database"}, "values": {"electronic_permittivity": 10.3, "refractive_index": 3.22, "principal_refractive_indices": [3.205, 3.214, 3.231], "birefringence": 0.027, "reflectance_below_the_gap": 0.276, "electronic_polarisability_Å3_per_formula_unit": 12.5, "electronic_permittivity_tensor": [[10.3, 0, 0], [0, 10.4, 0], [0, 0, 10.3]], "born_charges_e": [{"site": "Hg", "mean": 2.02, "tensor": [[2.16, 0.03, -0.38], [-0.19, 2.18, -0.11], [-0.2, 0.04, 1.72]]}, {"site": "P1", "mean": -1.22, "tensor": [[-1.12, -0.58, 0.42], [0.15, -1.5, -0.34], [0.52, 0.16, -1.05]]}, {"site": "P2", "mean": -0.8, "tensor": [[-1.05, 0.19, 0.16], [-0.35, -0.68, -0.61], [-0.35, -0.61, -0.67]]}]}, "ground_state": {"method": "r²SCAN", "program": "dft", "energy_above_hull_meV_per_atom": 0, "magnetic_order": "none"}, "notes_on_the_results": {"notes": ["The field's k-mesh was a little too coarse. So HSE06's response is corrected by two thirds of the change that r²SCAN shows from that mesh to a converged one, since HSE06's electronic permittivity changed by about that share in our tests. Uncorrected, the mean electronic permittivity is 10.05.", "Where the gap without exact exchange is narrow or closed, as it is here, HSE06's electronic permittivity can be far off."]}, "run_times": {"this_property": ["HSE06 single point (12 atoms, 18 k-points): 18 s on 16 vCPUs (AMD EPYC).", "HSE06 DFPT permittivity and Born charges with their ground state (12 atoms, 18 k-points): 11 min on 16 vCPUs (AMD EPYC).", "HSE06 DFPT permittivity and Born charges with their ground state (12 atoms, 64 k-points): 17 min on 32 vCPUs (AMD EPYC).", "r²SCAN DFPT permittivity and Born charges with their ground state (12 atoms, 18 k-points): 73 s on 4 vCPUs (AMD EPYC).", "r²SCAN DFPT permittivity and Born charges with their ground state (12 atoms, 64 k-points): 93 s on 16 vCPUs (AMD EPYC).", "r²SCAN DFPT permittivity and Born charges with their ground state (12 atoms, 72 k-points, 196-point k-mesh for the density and further k-points of its own for the field's response): 58 s on 16 vCPUs (AMD EPYC).", "Together these used 13 vCPU-hours."]}}